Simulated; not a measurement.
{"formula": "Rb2GeS3", "space_group": "C2/m", "property": "point defect", "of": {"defect": "Rb vacancy", "site": ["Rb", "4i", 0.082, 0, 0.3626]}, "method": {"name": "r²SCAN+rVV10 supercell at one k-point, searched from several starting structures in PBEsol, corrected for its size, and set against HSE06's band edges", "program": "VASP 6.6.1, with our DFT code for the band edges and the permittivity, and pydefect 0.10.1 for the correction", "known_error": "This sort of defect wasn't checked systematically, but donors' levels deeper than 0.1 eV were 0.4 eV from measured ones on average, and anion vacancies' 0.6 eV, and localised holes were up to 0.8 eV too deep; formation energies were 0.5 eV off for Schottky and Frenkel pairs, nearly all in halides, and a like calculation of neutral oxygen vacancies was 0.8 eV off."}, "notes": ["The remaining notes are on the crystal's structure and ground state.", "The gap in r²SCAN+rVV10 is typically 20 to 30% too narrow, by our tests."], "caution": "Some of these results are doubtful; see the notes after them.", "structure": {"cell": {"a": 13.328, "b": 6.864, "c": 9.581, "beta": 124.89}, "sites": [["Rb", "4i", 0.082, 0, 0.3626], ["Rb", "4i", 0.3059, 0, 0.1844], ["Ge", "4i", 0.3804, 0, 0.8144], ["S", "4g", 0, 0.2552, 0], ["S", "4i", 0.2035, 0, 0.7739], ["S", "4i", 0.3873, 0, 0.5949]], "relaxed_in": "r²SCAN+rVV10", "starting_structure": "a measured one from the Crystallography Open Database"}, "values": {"host_band_gap_eV": 3.39, "stable_charges": [0, -1], "further_charges_may_be_stable": true, "transition_levels": [{"charges": "0/-1", "above_valence_band_eV": 1.11, "below_conduction_band_eV": 2.28, "kind": "hole localised at the defect"}], "formation_energy_with_fermi_level_at_valence_band_top_eV": {"0": 1.29, "-1": 2.4}, "formation_energy_with_fermi_level_in_mid_gap_eV": 0.71, "growth_for_these_energies": {"favours_the_defect": "most", "chemical_potentials_from_elements_at_0_K_eV": {"Rb": -2.58}, "in_equilibrium_with": ["solid Rb₂Ge₂S₅ from the Materials Project", "solid Rb₂GeS₄ (structure by analogy)"]}, "opposite_growth": {"chemical_potentials_from_elements_at_0_K_eV": {"Rb": -1.86}, "in_equilibrium_with": ["solid Rb₃GeS₃ (structure by analogy)"], "adds_to_formation_energy_eV": 0.73}, "unpaired_electrons": {"0": 1, "-1": 0}, "capture_of_a_carrier": {"charge_before": 0, "captures": "electron", "zero_phonon_line_eV": 2.28, "relaxation_energy_eV": 0.82, "mean_phonon_energy_meV": 27, "huang_rhys_factor": 30.6, "classical_barrier_to_nonradiative_capture_eV": 0.66, "emission_peak_if_radiative_eV": 1.47, "emission_width_at_300_K_eV": 0.5}}, "ground_state": {"method": "r²SCAN+rVV10", "program": "our DFT code", "energy_above_hull_meV_per_atom": 0, "magnetic_order": "none"}, "notes_on_the_results": {"notes": ["Charges from +1 to −1 were calculated, in a supercell of 48 atoms whose images lie 11.8 Å apart. There, at one mean-value k-point, away from Γ, VASP relaxed six defect structures with PBEsol, and then, with r²SCAN+rVV10, the best at each charge that the defect held. A relaxation stops, often at its first step in the second functional, once it is predicted to gain under 4 meV more in the first or 8 meV in the second, and that gain is counted. One that runs out of steps may have up to 50 meV left. The size correction (after Kumagai and Oba) uses a static permittivity of 6.2 to 7.6 by axis. Of two sites it is on the one that is lowest at a charge of −1, by 0.02 eV in PBEsol. Its other charges were started only there, and on another site its levels may differ.", "Aligned by the mean electrostatic potential, HSE06's valence-band top lies 0.43 eV below r²SCAN+rVV10's, and its conduction-band bottom 0.33 eV above r²SCAN+rVV10's, whose gap is 2.64 eV with the supercell's settings. Unless it is said below, a deep level stays put while those edges move, so its depth changes by that edge's shift.", "At the level (0/−1) the hole is localised on a pair of S that were 3.73 Å apart. Its energy is taken from the orbital that it empties, in the distorted cell with that orbital filled, since r²SCAN would spread it out, and moves with the valence-band top from r²SCAN to HSE06. It isn't known whether the defect can turn positive, since no starting structure put a second hole into the first one's distortion.", "At a charge of −1, its 7 nearest S (at first 3.24 to 3.46 Å away) move about 0.05 Å outwards, and its nearest Ge (at first 3.85 Å away) moves by under 0.05 Å on average. At a charge of 0 the defect has the localised hole. It is shared by two S, which close from 3.73 to 3.32 Å and hold 52% and 40% of its orbital.", "At a charge of 0 the defect can capture an electron from the conduction-band bottom, which frees 2.28 eV. The atoms then move, by 3.8 amu^½ Å in mass-weighted distance, and give 0.82 eV to phonons, so the emission peaks at 1.47 eV. Of that relaxation, 0.25 eV is the correction for the cell's size, mostly for the ions' polarisation beyond it. The motion and its forces are only those within the cell. By the forces that set off that motion, the phonons' mean energy is 27 meV, and so the Huang–Rhys factor is 31. That makes the band 0.35 eV wide at half its height in the cold, and 0.50 eV at 300 K. The two states' parabolas cross 0.66 eV up, which is the classical barrier to capture without light. Any error in HSE06's gap passes into these energies. Stiff modes rule the phonons' mean energy, so the Huang–Rhys factor is a lower bound. The electron is taken from its band's edge, though by this method it first traps itself in this crystal, by 0.36 eV, which would lower the zero-phonon line by as much. In our tests in GaN, this method's emission peaks were 0.15 to 0.9 eV too low.", "By this method a hole also traps itself in the perfect crystal, by 0.33 eV, so no more than the rest of its depth binds it to the defect.", "With the Fermi level less than 0.99 eV below the conduction-band bottom its energy is below zero, so it would form until it had pushed the Fermi level back.", "HSE06 often makes so wide a gap too narrow, by a few tenths of an eV or, in the widest, by over 2 eV, so levels may lie further from one edge or both than is given, and one just inside the true gap may be missed. The edges' error also passes into the formation energies of charged states, and of those with a shallow or localised carrier.", "The remaining notes are on the crystal's structure and ground state.", "Learned potentials relaxed some other structures of this formula and put them higher, and DFT didn't calculate them, so one may still be lower."]}, "run_times": {"this_property": ["Our DFT code, r²SCAN single point, 2 runs (12 atoms): 7 s (30 k-points) and 13 s (108 k-points) on 4 vCPUs (AMD EPYC).", "Our DFT code, r²SCAN single point with band energies (12 atoms, 30 k-points, bands at 69 k-points): 7 s on 16 vCPUs (AMD EPYC).", "Our DFT code, r²SCAN single point with band energies (12 atoms, 30 k-points, bands at 11 k-points): 9 s on 4 vCPUs (AMD EPYC).", "Our DFT code, HSE06 single point with band energies (12 atoms, 30 k-points, bands at 2 k-points): 1.7 min on 16 vCPUs (Intel Xeon).", "Our DFT code, r²SCAN single point with band energies (12 atoms, 60 k-points, bands at 4 k-points): 12 s on 4 vCPUs (Intel Xeon).", "Our DFT code, r²SCAN DFPT Γ-point phonons, permittivity and Born charges with their ground state (12 atoms, 45 k-points, further k-points of its own for the field's response): 37 s on 16 vCPUs (Intel Xeon).", "pydefect, finite-size charge corrections, 14 runs: 2 to 3 s each on 4 vCPUs, summing to 30 s.", "Its runs, timed or not, include those on the perfect crystal, and any on an element, but not those behind its hull of competing phases."]}}